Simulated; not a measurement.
{"formula": "Sc3Mn2Ga6", "space_group": "Pnma", "property": "relaxed structure and formation energy", "method": {"name": "r²SCAN", "program": "dft", "known_error": "On magnetic metals in our tests, it missed measured formation enthalpies by 0.08 eV per atom and volumes by 2% on average. Its competing phases and elements may have used any of our builds. Put on one zero, their energies agreed within 0.13 meV per atom in nine of ten, but about one magnetic run in fifty ended in another state."}, "notes": ["A learned potential took the relaxation's first steps, and DFT finished it. No distortion of lower symmetry was looked for, except any that an order of spins or orbitals brings, so the crystal may be unstable against one.", "The hull is built from a list of measured and predicted phases of these elements, in the same method. Most of those were relaxed by a learned potential and then loosely by DFT, which in a few left the potential's cell as it was.", "In our tests the cohesive energies of 22 transition metals missed by 0.4 eV per atom on average, and a compound carries its elements' errors in proportion.", "The states at the Fermi level are averaged over about 0.1 eV.", "A label such as Sc1 counts that element's sites, in the structure's order.", "The formation energy is relative to hcp Sc (ferromagnetic in r²SCAN, unlike the real metal; the moments lower that metal by about 40 meV per Sc atom), antiferromagnetic δ-Mn (lower in r²SCAN than its usual form) and α-Ga.", "Our list of phases has no other structure of this formula, so none was compared.", "r²SCAN can give a metal moments that are too large, or that the real one lacks, and can choose the wrong order."], "caution": "Some of these results are doubtful; see the notes after them.", "structure": {"cell": {"a": 8.059, "b": 8.511, "c": 10.767}, "sites": [["Sc", "4c", 0.0494, 0.25, 0.0677], ["Sc", "8d", 0.0621, 0.5567, 0.6419], ["Mn", "4c", 0.1411, 0.25, 0.7668], ["Mn", "4c", 0.189, 0.25, 0.5165], ["Ga", "4c", 0.2246, 0.25, 0.284], ["Ga", "4c", 0.4003, 0.25, 0.9197], ["Ga", "8d", 0.114, 0.5827, 0.1502], ["Ga", "8d", 0.2043, 0.005, 0.9147]], "relaxed_in": "r²SCAN", "before_relaxation": {"source": "a measured one from the Crystallography Open Database", "space_group": "Pnma", "cell": {"a": 8.051, "b": 8.533, "c": 10.607}, "sites": [["Sc", "4c", 0.055, 0.25, 0.064], ["Sc", "8d", 0.067, 0.562, 0.636], ["Mn", "4c", 0.137, 0.25, 0.773], ["Mn", "4c", 0.177, 0.25, 0.511], ["Ga", "4c", 0.221, 0.25, 0.276], ["Ga", "4c", 0.399, 0.25, 0.916], ["Ga", "8d", 0.113, 0.586, 0.157], ["Ga", "8d", 0.2, 0.015, 0.913]]}}, "values": {"formation_energy_eV_per_atom": -0.525, "energy_above_hull_meV_per_atom": 4, "cohesive_energy_eV_per_atom": 3.76, "band_gap_eV": 0.0, "states_at_fermi_level_per_eV_per_atom": 0.44, "unenhanced_sommerfeld_coefficient_mJ_per_K2_per_mol_of_atoms": 1.05, "density_g_per_cm3": 5.96, "volume_Å3_per_atom": 16.78, "magnetic_order": "antiferromagnetic", "kind_of_order_is_decided_in_this_method": false, "net_moment_μB_per_formula_unit": 0.0, "dimensions_of_bonding": 3, "is_polar": false, "nearest_neighbours_Å": {"Mn–Ga": 2.43, "Sc–Ga": 2.72}, "neighbours": {"Sc1": "11 Ga at 2.72 to 3.25 Å, 2 Mn at 3.04 and 3.32 Å and 4 Sc (2 at 3.63 and 2 at 3.65 Å)", "Sc2": "9 Ga at 2.83 to 3.20 Å, 3 Mn (1 at 3.00, 1 at 3.11 and 1 at 3.12 Å) and 4 Sc at 3.29 to 3.65 Å", "Mn1": "8 Ga at 2.66 to 2.79 Å, 1 Mn at 2.72 Å and 3 Sc (2 at 3.00 and 1 at 3.32 Å) [distorted icosahedron]", "Mn2": "6 Ga at 2.43 to 2.58 Å, 1 Mn at 2.72 Å and 5 Sc (1 at 3.04, 2 at 3.11 and 2 at 3.12 Å) [icosahedron]", "Ga1": "1 Mn at 2.52 Å, 4 Ga (2 at 2.65 and 2 at 3.30 Å) and 6 Sc at 2.72 to 3.07 Å", "Ga2": "3 Mn (1 at 2.43, 1 at 2.66 and 1 at 2.79 Å), 4 Ga (2 at 2.62 and 2 at 3.23 Å) and 5 Sc (2 at 2.92, 2 at 2.99 and 1 at 3.25 Å) [distorted icosahedron]", "Ga3": "3 Mn (1 at 2.57, 1 at 2.66 and 1 at 2.74 Å), 6 Ga (3 at 2.74 to 2.85 and 3 at 3.23 to 3.30 Å) and 4 Sc at 2.87 to 3.04 Å", "Ga4": "2 Mn at 2.58 and 2.67 Å, 5 Ga (4 at 2.62 to 2.74 and 1 at 3.27 Å) and 5 Sc at 2.94 to 3.20 Å"}, "lowest_mixture_of_other_formulas": [{"formula": "Sc3Ga5", "space_group": "Pnma", "share_of_atoms": 0.485, "formation_energy_eV_per_atom": -0.655, "structure_is_from": "the Materials Project"}, {"formula": "ScGa2", "space_group": "Imma", "share_of_atoms": 0.273, "formation_energy_eV_per_atom": -0.624, "structure_is_from": "the Materials Project"}, {"formula": "Mn3Ga", "space_group": "I4/mmm", "share_of_atoms": 0.242, "formation_energy_eV_per_atom": -0.172, "structure_is_from": "the Materials Project"}], "energy_above_that_mixture_meV_per_atom": 4}, "measured": ["Measured at an unlisted temperature: a = 8.051 Å, b = 8.533 Å and c = 10.607 Å (Dopovidi Akademii Nauk Ukrains'koi RSR, Seriya B: Geologichni, Khimichni ta Biologichni Nauki, page 55, 1987; COD 1522454). The relaxed volume is 1.4% larger. In the measured cell, the relaxed fractional coordinates put every atom within 0.12 Å of its measured place. One Ga atom's 2 nearest Ga in the measured crystal lie at a mean of 2.76 Å, and in the relaxed one the same atoms lie at a mean of 2.65 Å. One Mn atom's nearest Mn in the measured crystal lies at 2.80 Å, and in the relaxed one those two lie 2.72 Å apart. Either the calculation or the measurement may be at fault, since published coordinates are often much less sure than the cell.", "Measured: volume 16.56 Å³/atom (diffraction)."], "notes_on_the_results": {"notes": ["The relaxed crystal is itself among the listed phases, one from the Materials Project, and the Materials Project or the COD lists a sample in its space group.", "The magnetic order is undecided, since the lowest states are too close to rank with confidence.", "In its magnetic order, a distortion shifts atoms by up to 0.02 Å, which is averaged out in the structure that is given."]}, "run_times": {"relaxation_and_ground_state": ["The learned potential PET-OMat, first guess at the structure, which DFT may not use (44 atoms): 9 s on 4 vCPUs (AMD EPYC).", "r²SCAN single point, 26 runs (spin-polarised): from 23 s (44 atoms, 3×3×3 k-mesh) to 3.0 min (88 atoms, 72 k-points) on 16 vCPUs, summing to 35 min.", "r²SCAN relaxation, 2 runs (spin-polarised): 2.1 min (44 atoms, 72 k-points, 6 steps) and 3.8 min (88 atoms, 32 k-points, 5 steps) on 16 vCPUs (AMD EPYC).", "r²SCAN single point with band energies (88 atoms, 72 k-points, bands at 68 k-points, spin-polarised): 10 min on 16 vCPUs (AMD EPYC).", "Together these used 14 vCPU-hours."]}}